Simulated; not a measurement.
{"formula": "ZnMn2(PO4)2", "space_group": "C2/c", "property": "relaxed structure and formation energy", "method": {"name": "r²SCAN+U (U = 1.7 eV on Mn)", "program": "dft", "known_error": "On oxides and halides with a U in our tests, it missed measured formation enthalpies by 0.03 eV per atom and volumes by 1% on average. Its competing phases and elements may have used any of our builds. Put on one zero, their energies agreed within 0.13 meV per atom in nine of ten, but about one magnetic run in fifty ended in another state."}, "notes": ["The hull is built from a list of measured and predicted phases of these elements, in the same method. Most of those were relaxed by a learned potential and then loosely by DFT, which in a few left the potential's cell as it was.", "The energies of the metals with a U, and of O₂, F₂ and Cl₂, each have a shift that is fitted to measured formation enthalpies.", "A label such as Mn1 counts that element's sites, in the structure's order.", "The formation energy is relative to hcp Zn, Mn's fitted energy, black P (measured enthalpies usually start from red P or else from white P, which lies higher) and O₂'s fitted energy.", "Its gap is called direct or indirect in the zone of the magnetic cell, which is twice as large as the crystal's primitive cell and folds its bands.", "In our tests on oxides of divalent Mn or Ni, the gap in r²SCAN with a U was mostly too narrow, by up to 1.8 eV.", "r²SCAN+U can choose the wrong magnetic order, or give one to a crystal that really has none."], "values": {"formation_energy_eV_per_atom": -2.325, "energy_above_hull_meV_per_atom": 42, "band_gap_eV": 3.17, "gap_is_direct": false, "least_direct_gap_eV": 3.2, "density_g_per_cm3": 4.02, "volume_Å3_per_atom": 11.6, "magnetic_order": "antiferromagnetic", "kind_of_order_is_decided_in_this_method": true, "net_moment_μB_per_formula_unit": 0.0, "dimensions_of_bonding": 3, "is_polar": false, "nearest_neighbours_Å": {"P–O": 1.51, "Mn–O": 2.01, "Zn–O": 2.05}, "neighbours": {"Zn": "5 O at 2.05 to 2.19 Å", "Mn1": "6 O (2 at 2.09, 2 at 2.24 and 2 at 2.36 Å) [MnO₆ octahedron, uneven bonds, angles 79 to 101°]", "Mn2": "4 O (2 at 2.01 and 2 at 2.02 Å) [MnO₄, with angles of 97, 98, 113 and 132°]", "Mn3": "7 O (5 at 2.10 to 2.31 and 2 at 2.61 to 2.83 Å) [1 more O at 3.28 Å]", "P1 and P2": "4 O at 1.51 to 1.56 Å", "O1": "1 P at 1.54 Å and 2 Mn at 2.02 and 2.31 Å", "O2": "1 P at 1.54 Å and 2 Mn at 2.09 and 2.11 Å", "O3": "1 P at 1.51 Å and 1 Mn at 2.01 Å (P–O–Mn 120°)", "O4": "1 P at 1.55 Å and 3 Mn (1 at 2.22, 1 at 2.36 and 1 at 2.83 Å)", "O5 and O6": "1 P at 1.55 Å, 1 Zn at 2.05 to 2.08 Å and 1 Mn at 2.10 to 2.24 Å", "O7": "1 P at 1.55 Å and 2 Zn at 2.07 and 2.14 Å", "O8": "1 P at 1.56 Å, 2 Mn at 2.11 and 2.61 Å and 1 Zn at 2.19 Å"}, "shortest_distances_of_other_pairs_Å": {"Mn–P": 2.87, "Mn–Mn": 3.27, "Zn–Mn": 3.58, "Zn–Zn": 3.65}, "lowest_mixture_of_other_formulas": [{"formula": "Mn3(PO4)2", "space_group": "P2_1/c", "share_of_atoms": 0.5, "formation_energy_eV_per_atom": -2.431, "structure_is_from": "the Materials Project"}, {"formula": "Zn2Mn(PO4)2", "space_group": "P2_1/c", "share_of_atoms": 0.5, "formation_energy_eV_per_atom": -2.301, "structure_is_by_analogy": true}], "energy_above_that_mixture_meV_per_atom": 42}, "structure": {"cell": {"a": 15.92, "b": 4.918, "c": 17.08, "beta": 115.59}, "sites": [["Zn", "8f", 0.2374, 0.066, 0.1666], ["Mn", "4a", 0, 0, 0], ["Mn", "4e", 0, 0.6912, 0.25], ["Mn", "8f", 0.1358, 0.4272, 0.9631], ["P", "8f", 0.1013, 0.4717, 0.6329], ["P", "8f", 0.1565, 0.052, 0.3773], ["O", "8f", 0.0123, 0.4754, 0.6471], ["O", "8f", 0.0788, 0.35, 0.0519], ["O", "8f", 0.1049, 0.0387, 0.7839], ["O", "8f", 0.1019, -0.0084, 0.9326], ["O", "8f", 0.1221, 0.1799, 0.6124], ["O", "8f", 0.1838, 0.3568, 0.3841], ["O", "8f", 0.1872, 0.4094, 0.2104], ["O", "8f", 0.2446, 0.1313, 0.9186]], "relaxed_in": "r²SCAN+U (U = 1.7 eV on Mn)", "before_relaxation": {"source": "a calculated one from the Materials Project", "space_group": "C2/c", "cell": {"a": 16.563, "b": 4.989, "c": 17.449, "beta": 117.47}, "sites": [["Zn", "8f", 0.2412, 0.05, 0.1579], ["Mn", "4a", 0, 0, 0], ["Mn", "4e", 0, 0.6685, 0.25], ["Mn", "8f", 0.1306, 0.445, 0.9679], ["P", "8f", 0.1021, 0.4664, 0.6363], ["P", "8f", 0.157, 0.0409, 0.382], ["O", "8f", 0.0124, 0.4623, 0.6444], ["O", "8f", 0.0801, 0.3445, 0.0577], ["O", "8f", 0.098, 0.0436, 0.7893], ["O", "8f", 0.1137, 0.0124, 0.9435], ["O", "8f", 0.1216, 0.1813, 0.6102], ["O", "8f", 0.18, 0.3487, 0.39], ["O", "8f", 0.1849, 0.4291, 0.2178], ["O", "8f", 0.2474, 0.127, 0.9153]]}}, "notes_on_the_results": {"notes": ["DFT reaches this structure both by itself and after a learned potential has taken the relaxation's first steps. No distortion of lower symmetry was looked for, except any that an order of spins or orbitals brings, so the crystal may be unstable against one.", "Through its 5 O, Zn shares an edge with 1 Mn, and corners with 2 Zn (Zn–O–Zn 121°), 2 Mn and 5 P. Through its 6 O, Mn1 shares edges with 2 Mn, and corners with 2 Zn, 2 Mn (Mn–O–Mn 92°) and 6 P. Through its 4 O, Mn2 shares corners with 2 Mn (Mn–O–Mn 103°) and 4 P. Through its 7 O, Mn3 shares edges with 1 Zn, 2 Mn and 2 P, and corners with 1 Zn, 4 Mn and 3 P. Through its 4 O, P1 shares corners with 3 Zn and 5 Mn. Through its 4 O, P2 shares edges with 2 Mn, and corners with 2 Zn and 3 Mn.", "No other structure of this formula was found to lie lower.", "Occupations of the d shells' natural orbitals, out of 1 for each spin, with U = 1.7 eV on Mn: Mn1, majority 1.00 × 3, 0.99 × 2 and minority 0.09, 0.06, 0.03, 0.02 × 2; Mn2, majority 1.00, 0.99 × 3, 0.98 and minority 0.08 × 2, 0.05, 0.04, 0.03; Mn3, majority 1.00 × 3, 0.99 × 2 and minority 0.09, 0.06, 0.04, 0.03, 0.02."]}, "run_times": {"relaxation_and_ground_state": ["The learned potential PET-OMat, first guess at the structure, which DFT may not use (52 atoms): 11 s on 4 vCPUs (Intel Xeon).", "r²SCAN+U single point, 48 runs (spin-polarised): from 9 s (52 atoms, 24 k-points, light settings) to 2.6 min (104 atoms, 50 k-points) on 16 vCPUs, summing to 23 min.", "r²SCAN+U relaxation, 2 runs (52 atoms, spin-polarised): 21 s (15 k-points, 7 steps) and 33 s (25 k-points, 6 steps) on 16 vCPUs (AMD EPYC).", "r²SCAN+U single point with band energies, 3 runs (104 atoms, 50 k-points, spin-polarised): from 2.8 min (bands at 29 k-points) to 5.8 min (bands at 76 k-points) on 16 vCPUs, summing to 12 min.", "Together these used 9.6 vCPU-hours."]}}